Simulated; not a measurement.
{"material": "Zn on ZnSe(110)", "family": "semiconductors under one contact", "design": {"semiconductor": "ZnSe", "face": "(110)", "contact": "Zn"}, "name": "Zn on ZnSe(110)", "semiconductor": "ZnSe", "semiconductor_face": "(110)", "contact": "Zn", "contact_structure": "hcp", "contact_space_group": "P6_3/mmc", "spin": "none, so any magnetic order is left out", "terminating_element": null, "segregated_element": null, "method": "Periodic cells of alternating semiconductor and contact, each with two interfaces and its own orientation of the contact, which takes the strain. The learned potential PET-MAD chose each cell's endings and arrangement. Our DFT code then relaxed all but the semiconductor's middle in r²SCAN (PAW, 480 eV). A barrier joins r²SCAN's Fermi level to the bulk's HSE06 band edges through the electrostatic potential in that middle, with spin–orbit coupling in the valence edge. It and the interface energy are means of the cell's two interfaces. The interface energy is against the bulk semiconductor and the strained contact, whose strain energy is the learned potential's, at the chemical potentials given, and against the pure element for any added atoms. A relaxation has settled once its forces are under 0.12 eV/Å and the next step promises under 0.03 eV, or once they are under 0.35 eV/Å and two steps have gained under 0.03 eV.", "check_against_measurements": {"summary": "The calculated electron barriers were compared with 84 published values, for cleanly laid metals and a few silicides on 16 semiconductors, and their difference between two semiconductors under one contact was 0.42 eV off (root mean square), or 0.38 eV without two partly finished cases. Diamond, SiC, GaN and ZnO were then set aside, as their barriers had been 0.6 to 1.2 eV off in separate checks of changing the contact, and on the other eleven it was 0.30 eV off, against 0.58 eV for predicting none, with barriers that were 0.16 eV too low on average, and nearly 0.4 eV on ZnS, ZnTe and CdTe. The difference between two contacts on one III–V crystal was worse than predicting none, and so was that between two nitrides or other such compounds on Si or Ge. On Ge, counting a later comparison, six of the seven contacts that were calculated under 0.35 eV measure 0.49 to 0.60. The ordered alloys, InAs, GaSb, AlSb, AlP, BP, BAs, BeTe, CdSe, the polar faces of CdS, compound contacts on any of these but Si and Ge, hole barriers, interface energies and the effect of changing the face are unchecked.", "properties": {"electron barrier": {"bar": "missed, with an error in a change of 0.42 eV, against a bar of 0.40 and 1.50 for predicting no change, once two partly finished cases are counted", "least_change_taken_as_resolved": "0.45 eV"}}, "failed": {"a barrier's change between two contacts on one III–V crystal": "an error in a change of 0.22 eV, against a bar of 0.40 and 0.17 for predicting no change", "a barrier's change between two nitrides or other such compounds on Si or Ge": "an error in a change of 0.36 eV, against a bar of 0.40 and 0.26 for predicting no change"}}, "notes": ["every interface is clean and at 0 K; the search lets the outer 3 to 4 Å of each crystal mix, which for a reactive metal can take up most or all of the contact, as that may be only 11 Å thick", "the search is short and can miss the lowest arrangement, and the barriers have no image lowering or band bending", "the k-mesh is shifted to leave out the zone's centre, so states at a band's very edge aren't sampled; a negative barrier means that the Fermi level lies in the band, and its size is rough", "VASP supplied the band edges' small steps from the k-mesh to the true extrema, and the spin–orbit shift"], "caution": "Some of these results are doubtful; see the notes after them.", "electron_barrier_eV": 0.7, "hole_barrier_eV": 1.59, "hse06_band_gap_eV": 2.29, "interface_energy_J_per_m2": 0.82, "values_are": "means over the cells", "cells_without_a_result": 0, "barrier_standard_error_eV": 0.1, "barrier_standard_error_is": "from these cells' scatter", "chemical_potentials_against_the_elements_eV": {"Zn": 0.0, "Se": -1.7}, "cells": [{"contact_face": "(0001)", "contact_strains_percent": [1.7, -0.4], "area_angstrom2": 90.8, "formula": "Se56Zn146", "electron_barrier_eV": 0.49, "hole_barrier_eV": 1.8, "interface_energy_J_per_m2": 0.71, "rough_electron_barriers_at_the_semiconductors_upper_and_lower_faces_from_the_field_in_its_middle_eV": [0.3, 0.68], "k_mesh": [4, 2, 1], "largest_force_eV_per_angstrom": 0.05, "relaxation_settled": true, "thickest_mixed_layer_angstrom": 0.0, "contact_atoms": 90, "contact_atoms_over_3.6_angstrom_from_the_semiconductors": 75, "structure_from_the_learned_potential": {"lattice_angstrom": [[-8.015, 0.0, 0.0], [-4.007, -11.334, 0.0], [-0.058, -5.26, 44.124]], "species": ["Zn", "Zn", "Zn", "Zn", "Zn", "Zn", "Zn", "Zn", "Zn", "Zn", "Zn", "Zn", "Zn", "Zn", "Zn", "Zn", "Zn", "Zn", "Zn", "Zn", "Zn", "Zn", "Zn", "Zn", "Zn", "Zn", "Zn", "Zn", "Zn", "Zn", "Zn", "Zn", "Zn", "Se", "Se", "Se", "Zn", "Se", "Se", "Se", "Se", "Se", "Zn", "Zn", "Zn", "Zn", "Zn", "Zn", "Zn", "Zn", "Se", "Se", "Se", "Se", "Se", "Se", "Se", "Se", "Zn", "Zn", "Zn", "Zn", "Se", "Se", "Se", "Se", "Zn", "Zn", "Zn", "Zn", "Se", "Se", "Se", "Se", "Zn", "Zn", "Zn", "Zn", "Se", "Se", "Se", "Se", "Zn", "Zn", "Zn", "Zn", "Se", "Se", "Se", "Se", "Zn", "Zn", "Zn", "Zn", "Se", "Se", "Se", "Se", "Zn", "Zn", "Zn", "Zn", "Se", "Se", "Se", "Se", "Zn", "Zn", "Zn", "Zn", "Se", "Se", "Se", "Se", "Zn", "Zn", "Zn", "Zn", "Zn", "Zn", "Zn", "Zn", "Se", "Se", "Se", "Se", "Se", "Se", "Se", "Se", "Zn", "Zn", "Zn", "Zn", "Zn", "Zn", "Zn", "Zn", "Se", "Se", "Se", "Se", "Zn", "Zn", "Zn", "Zn", "Zn", "Zn", "Zn", "Zn", "Zn", "Zn", "Zn", "Zn", "Zn", "Zn", "Zn", "Zn", "Zn", "Zn", "Zn", "Zn", "Zn", "Zn", "Zn", "Zn", "Zn", "Zn", "Zn", "Zn", "Zn", "Zn", "Zn", "Zn", "Zn", "Zn", "Zn", "Zn", "Zn", "Zn", "Zn", "Zn", "Zn", "Zn", "Zn", "Zn", "Zn", "Zn", "Zn", "Zn", "Zn", "Zn", "Zn", "Zn", "Zn", "Zn", "Zn", "Zn", "Zn", "Zn", "Zn", "Zn"], "cartesian_positions_angstrom": [[-1.995, -3.746, -17.445], [-6.004, -1.477, -17.396], [-10.011, -8.307, -17.371], [-3.363, -6.05, -17.386], [-6.001, -10.459, -17.323], [-11.376, -10.517, -17.195], [-6.006, -6.106, -17.445], [-8.646, -10.515, -17.211], [-7.306, -3.794, -17.223], [-8.647, -6.047, -17.386], [-4.7, -3.795, -17.231], [-3.34, -1.44, -17.148], [-0.654, -1.44, -17.153], [-7.358, -8.238, -16.764], [-4.656, -8.238, -16.757], [-10.014, -6.851, -15.102], [-1.998, -2.295, -15.033], [-6.004, -0.081, -15.035], [-7.33, -2.337, -14.848], [-4.685, -2.342, -14.852], [-8.704, -4.579, -14.999], [-3.308, -4.58, -14.999], [-8.704, -9.178, -14.626], [-6.005, -9.214, -14.631], [-11.323, -9.179, -14.618], [-6.007, -4.561, -14.57], [-7.335, -6.768, -14.41], [-4.681, -6.767, -14.411], [-3.351, -0.099, -14.287], [-0.65, -0.097, -14.283], [-6.009, -2.835, -12.346], [-10.021, -8.586, -12.233], [-2.006, -2.522, -11.584], [-4.006, -1.312, -12.005], [-8.015, -1.315, -12.004], [-8.034, -7.123, -11.949], [-6.015, -8.407, -11.736], [-3.994, -7.126, -11.947], [-6.01, -4.18, -10.187], [-2.003, -4.293, -9.999], [-10.017, -9.889, -10.09], [-6.01, -9.997, -9.948], [-4.06, -5.639, -9.999], [-7.957, -5.637, -9.998], [-7.957, 0.007, -9.945], [-4.06, 0.008, -9.945], [-6.01, -2.876, -8.053], [-2.003, -2.838, -7.99], [-10.017, -8.504, -8.035], [-6.01, -8.491, -7.99], [-8.012, -7.074, -8.023], [-4.009, -7.074, -8.022], [-8.003, -1.444, -7.999], [-4.018, -1.444, -8.0], [-10.018, -9.918, -6.011], [-6.011, -9.918, -6.011], [-6.011, -4.25, -6.011], [-2.004, -4.25, -6.011], [-8.014, -5.667, -6.011], [-4.007, -5.667, -6.011], [-4.007, 0.0, -6.011], [0.0, 0.0, -6.011], [-8.014, -7.084, -4.007], [-4.007, -7.084, -4.007], [-4.007, -1.417, -4.007], [-8.014, -1.417, -4.007], [-6.011, -2.834, -4.007], [-2.004, -2.834, -4.007], [-6.011, -8.501, -4.007], [-10.018, -8.501, -4.007], [-6.011, -4.25, -2.004], [-2.004, -4.25, -2.004], [-6.011, -9.918, -2.004], [-10.018, -9.918, -2.004], [-4.007, 0.0, -2.004], [0.0, 0.0, -2.004], [-4.007, -5.667, -2.004], [-8.014, -5.667, -2.004], [-4.007, -1.417, 0.0], [-8.014, -1.417, 0.0], [-4.007, -7.084, 0.0], [-8.014, -7.084, 0.0], [-6.011, -8.501, 0.0], [-10.018, -8.501, 0.0], [-2.004, -2.834, 0.0], [-6.011, -2.834, 0.0], [-6.011, -9.918, 2.004], [-10.018, -9.918, 2.004], [-2.004, -4.25, 2.004], [-6.011, -4.25, 2.004], [-4.007, -5.667, 2.004], [-8.014, -5.667, 2.004], [0.0, 0.0, 2.004], [-4.007, 0.0, 2.004], [-4.007, -7.084, 4.007], [-8.014, -7.084, 4.007], [-8.014, -1.417, 4.007], [-4.007, -1.417, 4.007], [-2.004, -2.834, 4.007], [-6.011, -2.834, 4.007], [-10.018, -8.501, 4.007], [-6.011, -8.501, 4.007], [-2.004, -4.25, 6.011], [-6.011, -4.25, 6.011], [-10.018, -9.918, 6.011], [-6.011, -9.918, 6.011], [0.0, 0.0, 6.011], [-4.007, 0.0, 6.011], [-8.014, -5.667, 6.011], [-4.007, -5.667, 6.011], [-4.009, -7.094, 8.014], [-8.017, -1.429, 8.016], [-8.018, -7.094, 8.014], [-4.01, -1.429, 8.017], [-6.012, -2.841, 8.005], [-6.012, -8.508, 8.004], [-2.005, -2.843, 8.007], [-10.019, -8.51, 8.007], [-4.011, -5.665, 9.977], [-8.016, -5.665, 9.979], [-4.011, -0.011, 9.989], [-8.017, -0.011, 9.988], [-6.015, -9.93, 10.03], [-10.023, -9.924, 10.042], [-6.015, -4.243, 10.044], [-2.008, -4.244, 10.05], [-4.019, -7.118, 11.99], [-8.014, -7.119, 11.992], [-8.016, -1.429, 12.034], [-4.019, -1.427, 12.035], [-6.016, -8.545, 12.049], [-10.024, -8.52, 12.052], [-2.01, -2.835, 12.066], [-6.016, -2.865, 12.08], [-4.045, -5.356, 13.587], [-7.997, -5.358, 13.59], [-4.033, -10.997, 13.639], [-8.007, -10.994, 13.64], [-2.014, -4.213, 14.129], [-6.022, -4.165, 14.167], [-10.029, -9.814, 14.156], [-6.019, -9.793, 14.167], [-2.076, -4.465, 16.915], [-10.092, -9.024, 16.922], [-4.716, -4.482, 17.349], [-4.714, -9.006, 17.342], [-6.089, -11.285, 17.292], [-3.401, -6.742, 17.335], [-8.77, -6.743, 17.334], [-6.088, -2.213, 17.303], [-0.733, -2.208, 17.356], [-6.087, -6.752, 17.356], [-3.424, -2.21, 17.358], [-7.454, -4.48, 17.373], [-7.458, -9.005, 17.364], [-8.758, -11.275, 17.404], [-11.428, -11.272, 17.409], [-10.085, -7.522, 19.661], [-2.07, -3.001, 19.63], [-6.074, -9.772, 19.689], [-6.075, -5.238, 19.707], [-4.734, -2.985, 19.785], [-4.725, -7.513, 19.76], [-8.751, -9.771, 19.811], [-8.752, -5.252, 19.789], [-6.077, -0.708, 19.755], [-3.402, -5.253, 19.797], [-7.426, -7.512, 19.772], [-7.419, -2.986, 19.803], [-0.73, -0.714, 19.767], [-3.402, -9.771, 19.82], [-3.408, -0.715, 19.772], [-4.729, -4.48, 22.16], [-7.417, -4.478, 22.18], [-6.071, -6.745, 22.046], [-2.064, -4.481, 22.026], [-8.736, -6.735, 22.162], [-7.399, -9.002, 22.172], [-3.406, -6.735, 22.171], [-10.078, -8.99, 22.073], [-8.743, -11.28, 22.124], [-4.743, -9.003, 22.165], [-11.412, -11.279, 22.132], [-6.071, -2.226, 22.104], [-6.071, -11.275, 22.023], [-0.726, -2.221, 22.112], [-3.401, -2.223, 22.11], [-4.702, -2.992, 24.541], [-7.438, -2.992, 24.576], [-6.065, -5.249, 24.384], [-2.061, -2.989, 24.355], [-8.738, -5.243, 24.584], [-7.418, -7.517, 24.536], [-3.395, -5.243, 24.591], [-10.073, -7.491, 24.406], [-8.733, -9.788, 24.443], [-4.716, -7.518, 24.524], [-3.4, -9.786, 24.449], [-6.068, -0.741, 24.413], [-6.066, -9.791, 24.445], [-0.729, -0.75, 24.422], [-3.391, -0.75, 24.426]]}, "structure_relaxed_in_r2scan": {"lattice_angstrom": [[-8.015, 0.0, 0.0], [-4.007, -11.334, 0.0], [-0.067, -5.188, 43.896]], "species": ["Zn", "Zn", "Zn", "Zn", "Zn", "Zn", "Zn", "Zn", "Zn", "Zn", "Zn", "Zn", "Zn", "Zn", "Zn", "Zn", "Zn", "Zn", "Zn", "Zn", "Zn", "Zn", "Zn", "Zn", "Zn", "Zn", "Zn", "Zn", "Zn", "Zn", "Zn", "Zn", "Zn", "Se", "Se", "Se", "Zn", "Se", "Se", "Se", "Se", "Se", "Zn", "Zn", "Zn", "Zn", "Zn", "Zn", "Zn", "Zn", "Se", "Se", "Se", "Se", "Se", "Se", "Se", "Se", "Zn", "Zn", "Zn", "Zn", "Se", "Se", "Se", "Se", "Zn", "Zn", "Zn", "Zn", "Se", "Se", "Se", "Se", "Zn", "Zn", "Zn", "Zn", "Se", "Se", "Se", "Se", "Zn", "Zn", "Zn", "Zn", "Se", "Se", "Se", "Se", "Zn", "Zn", "Zn", "Zn", "Se", "Se", "Se", "Se", "Zn", "Zn", "Zn", "Zn", "Se", "Se", "Se", "Se", "Zn", "Zn", "Zn", "Zn", "Se", "Se", "Se", "Se", "Zn", "Zn", "Zn", "Zn", "Zn", "Zn", "Zn", "Zn", "Se", "Se", "Se", "Se", "Se", "Se", "Se", "Se", "Zn", "Zn", "Zn", "Zn", "Zn", "Zn", "Zn", "Zn", "Se", "Se", "Se", "Se", "Zn", "Zn", "Zn", "Zn", "Zn", "Zn", "Zn", "Zn", "Zn", "Zn", "Zn", "Zn", "Zn", "Zn", "Zn", "Zn", "Zn", "Zn", "Zn", "Zn", "Zn", "Zn", "Zn", "Zn", "Zn", "Zn", "Zn", "Zn", "Zn", "Zn", "Zn", "Zn", "Zn", "Zn", "Zn", "Zn", "Zn", "Zn", "Zn", "Zn", "Zn", "Zn", "Zn", "Zn", "Zn", "Zn", "Zn", "Zn", "Zn", "Zn", "Zn", "Zn", "Zn", "Zn", "Zn", "Zn", "Zn", "Zn", "Zn", "Zn"], "cartesian_positions_angstrom": [[-2.002, -3.83, -17.298], [-6.009, -1.543, -17.251], [-10.017, -8.373, -17.184], [-3.375, -6.107, -17.184], [-6.015, -10.598, -17.256], [-11.383, -10.611, -17.153], [-6.016, -6.113, -17.176], [-8.649, -10.607, -17.157], [-7.33, -3.834, -17.184], [-8.655, -6.098, -17.206], [-4.686, -3.836, -17.2], [-3.33, -1.521, -17.201], [-0.668, -1.521, -17.21], [-7.347, -8.345, -17.036], [-4.685, -8.345, -17.05], [-10.001, -6.816, -14.986], [-1.995, -2.278, -14.996], [-6.011, -0.048, -14.96], [-7.354, -2.305, -14.937], [-4.664, -2.301, -14.93], [-8.692, -4.549, -14.931], [-3.312, -4.547, -14.928], [-8.674, -9.137, -14.742], [-6.003, -9.13, -14.775], [-11.356, -9.138, -14.751], [-6.011, -4.541, -14.628], [-7.338, -6.774, -14.515], [-4.674, -6.775, -14.517], [-3.343, -0.056, -14.354], [-0.65, -0.068, -14.348], [-6.009, -2.776, -12.428], [-10.018, -8.525, -12.304], [-1.999, -2.502, -11.606], [-4.004, -1.291, -12.016], [-8.008, -1.292, -12.004], [-8.002, -7.111, -11.968], [-6.006, -8.303, -11.506], [-4.014, -7.103, -11.969], [-6.01, -4.155, -10.208], [-2.002, -4.276, -10.005], [-10.018, -9.851, -10.108], [-6.009, -10.026, -9.89], [-4.065, -5.624, -10.03], [-7.954, -5.626, -10.033], [-7.924, 0.003, -9.953], [-4.096, 0.005, -9.961], [-6.011, -2.882, -8.079], [-2.004, -2.831, -8.006], [-10.017, -8.488, -8.055], [-6.011, -8.476, -7.982], [-8.009, -7.058, -8.021], [-4.012, -7.059, -8.02], [-7.998, -1.443, -7.986], [-4.024, -1.441, -7.991], [-10.018, -9.918, -6.011], [-6.011, -9.918, -6.011], [-6.011, -4.25, -6.011], [-2.004, -4.25, -6.011], [-8.014, -5.667, -6.011], [-4.007, -5.667, -6.011], [-4.007, 0.0, -6.011], [0.0, 0.0, -6.011], [-8.014, -7.084, -4.007], [-4.007, -7.084, -4.007], [-4.007, -1.417, -4.007], [-8.014, -1.417, -4.007], [-6.011, -2.834, -4.007], [-2.004, -2.834, -4.007], [-6.011, -8.501, -4.007], [-10.018, -8.501, -4.007], [-6.011, -4.25, -2.004], [-2.004, -4.25, -2.004], [-6.011, -9.918, -2.004], [-10.018, -9.918, -2.004], [-4.007, 0.0, -2.004], [0.0, 0.0, -2.004], [-4.007, -5.667, -2.004], [-8.014, -5.667, -2.004], [-4.007, -1.417, 0.0], [-8.014, -1.417, 0.0], [-4.007, -7.084, 0.0], [-8.014, -7.084, 0.0], [-6.011, -8.501, 0.0], [-10.018, -8.501, 0.0], [-2.004, -2.834, 0.0], [-6.011, -2.834, 0.0], [-6.011, -9.918, 2.004], [-10.018, -9.918, 2.004], [-2.004, -4.25, 2.004], [-6.011, -4.25, 2.004], [-4.007, -5.667, 2.004], [-8.014, -5.667, 2.004], [0.0, 0.0, 2.004], [-4.007, 0.0, 2.004], [-4.007, -7.084, 4.007], [-8.014, -7.084, 4.007], [-8.014, -1.417, 4.007], [-4.007, -1.417, 4.007], [-2.004, -2.834, 4.007], [-6.011, -2.834, 4.007], [-10.018, -8.501, 4.007], [-6.011, -8.501, 4.007], [-2.004, -4.25, 6.011], [-6.011, -4.25, 6.011], [-10.018, -9.918, 6.011], [-6.011, -9.918, 6.011], [0.0, 0.0, 6.011], [-4.007, 0.0, 6.011], [-8.014, -5.667, 6.011], [-4.007, -5.667, 6.011], [-4.01, -7.093, 8.004], [-8.017, -1.427, 8.005], [-8.018, -7.093, 8.005], [-4.01, -1.426, 8.006], [-6.014, -2.84, 8.014], [-6.014, -8.507, 8.014], [-2.007, -2.842, 8.016], [-10.021, -8.51, 8.017], [-4.012, -5.665, 9.982], [-8.02, -5.665, 9.983], [-4.013, -0.004, 9.988], [-8.019, -0.004, 9.986], [-6.016, -9.917, 10.023], [-10.023, -9.916, 10.03], [-6.016, -4.244, 10.028], [-2.009, -4.243, 10.032], [-4.016, -7.107, 11.985], [-8.02, -7.107, 11.987], [-8.02, -1.435, 11.998], [-4.016, -1.431, 12.003], [-6.018, -8.533, 12.073], [-10.025, -8.526, 12.081], [-2.013, -2.856, 12.088], [-6.017, -2.863, 12.085], [-4.02, -5.318, 13.573], [-8.016, -5.316, 13.575], [-4.02, -10.973, 13.582], [-8.017, -10.974, 13.595], [-2.012, -4.169, 14.143], [-6.018, -4.154, 14.15], [-10.028, -9.815, 14.152], [-6.016, -9.806, 14.149], [-2.072, -4.504, 17.364], [-10.087, -9.042, 17.276], [-4.744, -4.505, 17.45], [-4.74, -9.035, 17.438], [-6.082, -11.313, 17.443], [-3.406, -6.772, 17.43], [-8.756, -6.772, 17.427], [-6.082, -2.239, 17.428], [-0.729, -2.238, 17.439], [-6.081, -6.772, 17.443], [-3.415, -2.233, 17.451], [-7.42, -4.502, 17.46], [-7.423, -9.033, 17.456], [-8.751, -11.302, 17.449], [-11.422, -11.301, 17.449], [-10.083, -7.514, 19.774], [-2.067, -2.979, 19.765], [-6.072, -9.778, 19.785], [-6.071, -5.248, 19.789], [-4.737, -2.978, 19.824], [-4.729, -7.511, 19.808], [-8.752, -9.778, 19.803], [-8.75, -5.246, 19.793], [-6.073, -0.708, 19.794], [-3.399, -5.246, 19.793], [-7.413, -7.514, 19.817], [-7.409, -2.979, 19.83], [-0.729, -0.709, 19.799], [-3.394, -9.775, 19.797], [-3.402, -0.712, 19.801], [-4.748, -4.489, 22.126], [-7.416, -4.486, 22.128], [-6.079, -6.756, 22.091], [-2.071, -4.49, 22.068], [-8.751, -6.75, 22.103], [-7.417, -9.02, 22.121], [-3.409, -6.752, 22.111], [-10.088, -9.025, 22.078], [-8.749, -11.294, 22.115], [-4.744, -9.02, 22.113], [-11.425, -11.289, 22.116], [-6.083, -2.22, 22.123], [-6.081, -11.296, 22.087], [-0.735, -2.223, 22.095], [-3.408, -2.218, 22.097], [-4.729, -2.972, 24.426], [-7.417, -2.968, 24.447], [-6.072, -5.225, 24.377], [-2.067, -2.968, 24.325], [-8.747, -5.226, 24.39], [-7.411, -7.504, 24.41], [-3.402, -5.227, 24.384], [-10.082, -7.505, 24.348], [-8.74, -9.79, 24.374], [-4.736, -7.502, 24.404], [-3.408, -9.788, 24.376], [-6.069, -0.709, 24.392], [-6.074, -9.797, 24.378], [-0.738, -0.733, 24.414], [-3.396, -0.738, 24.419]]}}, {"contact_face": "(0001)", "contact_strains_percent": [5.1, -1.5], "area_angstrom2": 68.1, "formula": "Se39Zn102", "electron_barrier_eV": 0.81, "hole_barrier_eV": 1.48, "interface_energy_J_per_m2": 0.86, "k_mesh": [4, 4, 1], "largest_force_eV_per_angstrom": 0.068, "relaxation_settled": true, "thickest_mixed_layer_angstrom": 0.0, "contact_atoms": 63, "contact_atoms_over_3.6_angstrom_from_the_semiconductors": 44, "structure_from_the_learned_potential": {"lattice_angstrom": [[4.007, 5.667, 0.0], [-8.015, 5.667, 0.0], [-0.007, -1.806, 40.006]], "species": ["Zn", "Zn", "Zn", "Zn", "Zn", "Zn", "Zn", "Zn", "Zn", "Zn", "Zn", "Zn", "Zn", "Zn", "Zn", "Zn", "Zn", "Zn", "Zn", "Zn", "Zn", "Zn", "Se", "Se", "Se", "Se", "Se", "Se", "Zn", "Zn", "Zn", "Zn", "Zn", "Zn", "Se", "Se", "Se", "Se", "Se", "Se", "Zn", "Zn", "Zn", "Se", "Se", "Se", "Zn", "Zn", "Zn", "Se", "Se", "Se", "Zn", "Zn", "Zn", "Se", "Se", "Se", "Zn", "Zn", "Zn", "Se", "Se", "Se", "Zn", "Zn", "Zn", "Se", "Se", "Se", "Zn", "Zn", "Zn", "Se", "Se", "Se", "Zn", "Zn", "Zn", "Se", "Se", "Se", "Zn", "Zn", "Zn", "Zn", "Zn", "Zn", "Se", "Se", "Se", "Se", "Se", "Se", "Zn", "Zn", "Zn", "Zn", "Zn", "Zn", "Zn", "Zn", "Zn", "Zn", "Zn", "Zn", "Zn", "Zn", "Zn", "Zn", "Zn", "Zn", "Zn", "Zn", "Zn", "Zn", "Zn", "Zn", "Zn", "Zn", "Zn", "Zn", "Zn", "Zn", "Zn", "Zn", "Zn", "Zn", "Zn", "Zn", "Zn", "Zn", "Zn", "Zn", "Zn", "Zn", "Zn", "Zn", "Zn", "Zn", "Zn"], "cartesian_positions_angstrom": [[1.225, 7.948, -16.5], [-5.999, 8.43, -16.505], [-3.522, 7.38, -16.529], [-0.96, 6.442, -16.44], [-0.242, 1.158, -16.395], [-3.844, 9.919, -16.273], [-5.796, 5.836, -16.163], [-2.913, 4.8, -15.947], [-0.532, 3.795, -16.276], [-1.327, 9.007, -15.999], [1.689, 5.282, -15.982], [-4.941, 7.586, -14.274], [2.348, 7.087, -14.255], [0.627, 2.674, -14.282], [-2.41, 6.907, -14.231], [-0.026, 7.933, -14.052], [-4.487, 5.138, -13.999], [-0.162, 5.378, -14.118], [-7.243, 5.842, -13.922], [-2.059, 2.67, -12.135], [-2.057, 8.315, -12.146], [-5.966, 8.499, -12.13], [-3.927, 9.984, -12.084], [-0.062, 4.212, -11.96], [-4.056, 4.154, -11.829], [-5.998, 7.141, -10.074], [2.012, 7.048, -10.037], [-2.024, 7.057, -10.027], [-3.967, 11.343, -10.032], [-4.032, 5.703, -9.911], [-0.007, 5.681, -9.957], [-2.004, 2.811, -8.021], [-6.0, 8.51, -8.01], [-2.015, 8.489, -8.013], [-3.997, 9.93, -8.037], [-4.014, 4.224, -7.989], [-0.005, 4.232, -8.007], [-2.004, 7.084, -6.011], [-6.011, 7.084, -6.011], [-2.004, 1.417, -6.011], [-4.007, 5.667, -6.011], [-8.014, 5.667, -6.011], [0.0, 5.667, -6.011], [-4.007, 4.25, -4.007], [-4.007, 9.918, -4.007], [0.0, 4.25, -4.007], [-2.004, 8.501, -4.007], [-6.011, 8.501, -4.007], [-2.004, 2.834, -4.007], [-2.004, 7.084, -2.004], [-6.011, 7.084, -2.004], [-2.004, 1.417, -2.004], [-4.007, 5.667, -2.004], [-8.014, 5.667, -2.004], [0.0, 5.667, -2.004], [-4.007, 4.25, 0.0], [-4.007, 9.918, 0.0], [0.0, 4.25, 0.0], [-2.004, 8.501, 0.0], [-6.011, 8.501, 0.0], [-2.004, 2.834, 0.0], [-2.004, 7.084, 2.004], [-6.011, 7.084, 2.004], [-2.004, 1.417, 2.004], [-4.007, 5.667, 2.004], [-8.014, 5.667, 2.004], [0.0, 5.667, 2.004], [-4.007, 4.25, 4.007], [-4.007, 9.918, 4.007], [0.0, 4.25, 4.007], [-2.004, 8.501, 4.007], [-6.011, 8.501, 4.007], [-2.004, 2.834, 4.007], [-2.004, 7.084, 6.011], [-6.011, 7.084, 6.011], [-2.004, 1.417, 6.011], [-4.007, 5.667, 6.011], [-8.014, 5.667, 6.011], [0.0, 5.667, 6.011], [-4.007, 9.888, 7.978], [-4.001, 4.242, 7.997], [-0.005, 4.226, 8.006], [-1.992, 8.488, 8.028], [-6.015, 8.48, 8.033], [-2.009, 2.81, 8.036], [-4.011, 11.351, 9.906], [-3.978, 5.707, 9.93], [-0.02, 5.656, 9.971], [-6.014, 7.058, 10.067], [1.986, 7.047, 10.069], [-1.98, 7.105, 10.084], [-4.032, 9.859, 11.821], [-3.952, 4.278, 11.898], [-0.024, 4.183, 11.93], [-6.02, 8.395, 12.145], [-2.027, 2.714, 12.131], [-1.99, 8.506, 12.134], [-3.493, 5.615, 14.054], [-4.195, 10.876, 14.099], [-0.938, 4.678, 14.313], [-6.036, 6.684, 14.368], [1.338, 6.15, 14.376], [-1.359, 7.192, 14.418], [-0.558, 2.026, 14.502], [-3.853, 8.118, 14.489], [-1.707, 9.762, 14.615], [1.744, 3.605, 14.714], [-3.083, 2.977, 14.653], [-0.336, 6.028, 16.634], [-0.032, 3.425, 16.656], [-3.392, 9.598, 16.676], [-5.106, 5.511, 16.736], [0.362, 0.824, 16.813], [-2.577, 4.487, 16.686], [-0.724, 8.573, 16.862], [2.16, 4.979, 16.932], [-2.875, 7.04, 16.861], [-5.5, 8.036, 16.959], [-2.146, 1.882, 16.987], [-4.192, 10.796, 19.085], [-0.566, 2.057, 19.178], [-3.143, 3.069, 19.203], [-5.668, 4.095, 19.075], [1.585, 3.583, 19.23], [-0.93, 4.622, 18.91], [-3.478, 5.642, 19.007], [-6.035, 6.681, 19.14], [1.223, 6.172, 19.139], [-1.284, 7.2, 19.19], [-3.832, 8.221, 19.104], [-3.23, 9.566, 21.35], [0.378, 0.822, 21.39], [-2.164, 1.923, 21.487], [-0.674, 8.562, 21.708], [-5.424, 8.072, 21.47], [0.04, 3.42, 21.462], [-2.513, 4.462, 21.278], [-5.058, 5.438, 21.274], [2.219, 4.96, 21.344], [-0.354, 6.016, 21.361], [-2.858, 7.028, 21.382]]}, "structure_relaxed_in_r2scan": {"lattice_angstrom": [[4.007, 5.667, 0.0], [-8.015, 5.667, 0.0], [0.039, -1.748, 40.062]], "species": ["Zn", "Zn", "Zn", "Zn", "Zn", "Zn", "Zn", "Zn", "Zn", "Zn", "Zn", "Zn", "Zn", "Zn", "Zn", "Zn", "Zn", "Zn", "Zn", "Zn", "Zn", "Zn", "Se", "Se", "Se", "Se", "Se", "Se", "Zn", "Zn", "Zn", "Zn", "Zn", "Zn", "Se", "Se", "Se", "Se", "Se", "Se", "Zn", "Zn", "Zn", "Se", "Se", "Se", "Zn", "Zn", "Zn", "Se", "Se", "Se", "Zn", "Zn", "Zn", "Se", "Se", "Se", "Zn", "Zn", "Zn", "Se", "Se", "Se", "Zn", "Zn", "Zn", "Se", "Se", "Se", "Zn", "Zn", "Zn", "Se", "Se", "Se", "Zn", "Zn", "Zn", "Se", "Se", "Se", "Zn", "Zn", "Zn", "Zn", "Zn", "Zn", "Se", "Se", "Se", "Se", "Se", "Se", "Zn", "Zn", "Zn", "Zn", "Zn", "Zn", "Zn", "Zn", "Zn", "Zn", "Zn", "Zn", "Zn", "Zn", "Zn", "Zn", "Zn", "Zn", "Zn", "Zn", "Zn", "Zn", "Zn", "Zn", "Zn", "Zn", "Zn", "Zn", "Zn", "Zn", "Zn", "Zn", "Zn", "Zn", "Zn", "Zn", "Zn", "Zn", "Zn", "Zn", "Zn", "Zn", "Zn", "Zn", "Zn", "Zn", "Zn"], "cartesian_positions_angstrom": [[1.268, 7.924, -16.459], [-6.02, 8.427, -16.475], [-3.546, 7.356, -16.488], [-0.942, 6.401, -16.387], [-0.224, 1.168, -16.343], [-3.868, 9.924, -16.425], [-5.782, 5.828, -16.165], [-2.929, 4.76, -15.927], [-0.525, 3.79, -16.318], [-1.336, 8.982, -16.113], [1.704, 5.264, -15.957], [-4.967, 7.557, -14.232], [2.336, 7.017, -14.18], [0.604, 2.647, -14.239], [-2.41, 6.857, -14.194], [-0.035, 7.968, -14.082], [-4.534, 5.116, -14.01], [-0.09, 5.391, -14.107], [-7.234, 5.751, -13.975], [-2.065, 2.7, -12.14], [-2.07, 8.317, -12.156], [-5.938, 8.552, -12.136], [-3.907, 10.009, -12.062], [-0.066, 4.235, -11.952], [-4.071, 4.154, -11.831], [-5.991, 7.167, -10.067], [2.018, 7.068, -10.029], [-2.027, 7.064, -10.018], [-3.955, 11.368, -10.027], [-4.042, 5.709, -9.918], [-0.001, 5.703, -9.953], [-2.003, 2.82, -8.029], [-5.994, 8.516, -8.017], [-2.015, 8.495, -8.023], [-3.992, 9.938, -8.025], [-4.014, 4.231, -7.982], [-0.002, 4.238, -7.999], [-2.004, 7.084, -6.011], [-6.011, 7.084, -6.011], [-2.004, 1.417, -6.011], [-4.007, 5.667, -6.011], [-8.014, 5.667, -6.011], [0.0, 5.667, -6.011], [-4.007, 4.25, -4.007], [-4.007, 9.918, -4.007], [0.0, 4.25, -4.007], [-2.004, 8.501, -4.007], [-6.011, 8.501, -4.007], [-2.004, 2.834, -4.007], [-2.004, 7.084, -2.004], [-6.011, 7.084, -2.004], [-2.004, 1.417, -2.004], [-4.007, 5.667, -2.004], [-8.014, 5.667, -2.004], [0.0, 5.667, -2.004], [-4.007, 4.25, 0.0], [-4.007, 9.918, 0.0], [0.0, 4.25, 0.0], [-2.004, 8.501, 0.0], [-6.011, 8.501, 0.0], [-2.004, 2.834, 0.0], [-2.004, 7.084, 2.004], [-6.011, 7.084, 2.004], [-2.004, 1.417, 2.004], [-4.007, 5.667, 2.004], [-8.014, 5.667, 2.004], [0.0, 5.667, 2.004], [-4.007, 4.25, 4.007], [-4.007, 9.918, 4.007], [0.0, 4.25, 4.007], [-2.004, 8.501, 4.007], [-6.011, 8.501, 4.007], [-2.004, 2.834, 4.007], [-2.004, 7.084, 6.011], [-6.011, 7.084, 6.011], [-2.004, 1.417, 6.011], [-4.007, 5.667, 6.011], [-8.014, 5.667, 6.011], [0.0, 5.667, 6.011], [-4.01, 9.884, 7.96], [-3.998, 4.237, 7.971], [-0.009, 4.222, 7.971], [-1.993, 8.492, 8.029], [-6.019, 8.483, 8.034], [-2.008, 2.81, 8.036], [-4.017, 11.334, 9.905], [-3.98, 5.704, 9.907], [-0.034, 5.644, 9.941], [-6.019, 7.047, 10.033], [1.979, 7.031, 10.028], [-1.984, 7.106, 10.057], [-4.042, 9.844, 11.816], [-3.951, 4.274, 11.854], [-0.024, 4.172, 11.859], [-6.032, 8.398, 12.11], [-2.015, 2.744, 12.068], [-1.975, 8.533, 12.106], [-3.509, 5.591, 14.064], [-4.171, 10.837, 14.124], [-0.888, 4.65, 14.307], [-6.024, 6.682, 14.313], [1.316, 6.159, 14.427], [-1.319, 7.174, 14.383], [-0.546, 2.021, 14.485], [-3.847, 8.134, 14.515], [-1.71, 9.771, 14.654], [1.672, 3.61, 14.687], [-3.073, 3.033, 14.628], [-0.367, 5.999, 16.79], [-0.037, 3.446, 16.761], [-3.343, 9.612, 16.771], [-5.133, 5.487, 16.841], [0.352, 0.834, 16.833], [-2.524, 4.478, 16.794], [-0.742, 8.592, 16.895], [2.18, 4.979, 16.944], [-2.937, 7.012, 16.845], [-5.486, 8.052, 16.93], [-2.185, 1.872, 16.934], [-4.18, 10.823, 19.154], [-0.559, 2.068, 19.137], [-3.113, 3.072, 19.252], [-5.668, 4.066, 19.232], [1.62, 3.587, 19.245], [-0.912, 4.626, 19.142], [-3.482, 5.632, 19.085], [-6.052, 6.69, 19.155], [1.224, 6.178, 19.159], [-1.292, 7.19, 19.17], [-3.841, 8.229, 19.122], [-3.271, 9.602, 21.398], [0.375, 0.851, 21.427], [-2.156, 1.916, 21.498], [-0.693, 8.578, 21.655], [-5.452, 8.077, 21.467], [0.032, 3.448, 21.464], [-2.516, 4.458, 21.392], [-5.052, 5.462, 21.348], [2.233, 4.978, 21.388], [-0.328, 6.026, 21.438], [-2.863, 7.033, 21.376]]}}, {"contact_face": "(0001)", "contact_strains_percent": [5.1, -1.5], "area_angstrom2": 68.1, "formula": "Se39Zn105", "electron_barrier_eV": 0.79, "hole_barrier_eV": 1.5, "interface_energy_J_per_m2": 0.87, "k_mesh": [4, 4, 1], "largest_force_eV_per_angstrom": 0.054, "relaxation_settled": true, "thickest_mixed_layer_angstrom": 0.0, "contact_atoms": 66, "contact_atoms_over_3.6_angstrom_from_the_semiconductors": 44, "structure_from_the_learned_potential": {"lattice_angstrom": [[4.007, 5.667, 0.0], [-8.015, 5.667, 0.0], [-5.579, 0.411, 40.805]], "species": ["Zn", "Zn", "Zn", "Zn", "Zn", "Zn", "Zn", "Zn", "Zn", "Zn", "Zn", "Zn", "Zn", "Zn", "Zn", "Zn", "Zn", "Zn", "Zn", "Zn", "Zn", "Zn", "Zn", "Zn", "Zn", "Se", "Se", "Se", "Se", "Se", "Se", "Zn", "Zn", "Zn", "Zn", "Zn", "Zn", "Se", "Se", "Se", "Se", "Se", "Se", "Zn", "Zn", "Zn", "Se", "Se", "Se", "Zn", "Zn", "Zn", "Se", "Se", "Se", "Zn", "Zn", "Zn", "Se", "Se", "Se", "Zn", "Zn", "Zn", "Se", "Se", "Se", "Zn", "Zn", "Zn", "Se", "Se", "Se", "Zn", "Zn", "Zn", "Se", "Se", "Se", "Zn", "Zn", "Zn", "Se", "Se", "Se", "Zn", "Zn", "Zn", "Zn", "Zn", "Zn", "Se", "Se", "Se", "Se", "Se", "Se", "Zn", "Zn", "Zn", "Zn", "Zn", "Zn", "Zn", "Zn", "Zn", "Zn", "Zn", "Zn", "Zn", "Zn", "Zn", "Zn", "Zn", "Zn", "Zn", "Zn", "Zn", "Zn", "Zn", "Zn", "Zn", "Zn", "Zn", "Zn", "Zn", "Zn", "Zn", "Zn", "Zn", "Zn", "Zn", "Zn", "Zn", "Zn", "Zn", "Zn", "Zn", "Zn", "Zn", "Zn", "Zn", "Zn", "Zn"], "cartesian_positions_angstrom": [[-6.545, 6.927, -17.072], [-1.482, 7.896, -17.032], [-2.903, 2.768, -17.045], [-2.16, 5.36, -17.009], [2.916, 6.404, -16.941], [-4.022, 7.382, -16.928], [2.204, 3.834, -16.87], [-4.692, 4.798, -16.83], [-0.328, 3.323, -16.823], [-3.286, 9.996, -16.896], [0.378, 5.918, -16.729], [-1.875, 3.797, -14.792], [-6.19, 5.393, -14.756], [-2.91, 8.312, -14.69], [-0.389, 8.795, -14.637], [-5.457, 7.87, -14.625], [0.027, 1.724, -14.614], [-1.166, 6.316, -14.46], [0.78, 4.33, -14.402], [1.502, 6.871, -14.404], [3.307, 4.868, -14.35], [-3.685, 5.769, -14.109], [-2.037, 2.757, -12.193], [-1.943, 8.511, -12.159], [-6.026, 8.537, -11.856], [-4.007, 9.885, -11.931], [-0.031, 4.205, -11.929], [-3.978, 4.334, -11.93], [-1.98, 7.114, -10.101], [1.992, 7.086, -10.097], [-6.019, 7.021, -9.983], [-4.043, 11.326, -9.956], [0.002, 5.687, -9.973], [-3.966, 5.695, -9.915], [-1.997, 8.488, -8.032], [-1.998, 2.808, -8.036], [-6.023, 8.496, -8.002], [-4.013, 9.894, -7.995], [-0.008, 4.244, -8.01], [-3.994, 4.23, -7.988], [-2.004, 7.084, -6.011], [-6.011, 7.084, -6.011], [-2.004, 1.417, -6.011], [-4.007, 5.667, -6.011], [-8.014, 5.667, -6.011], [0.0, 5.667, -6.011], [-4.007, 4.25, -4.007], [-4.007, 9.918, -4.007], [0.0, 4.25, -4.007], [-2.004, 8.501, -4.007], [-6.011, 8.501, -4.007], [-2.004, 2.834, -4.007], [-2.004, 7.084, -2.004], [-6.011, 7.084, -2.004], [-2.004, 1.417, -2.004], [-4.007, 5.667, -2.004], [-8.014, 5.667, -2.004], [0.0, 5.667, -2.004], [-4.007, 4.25, 0.0], [-4.007, 9.918, 0.0], [0.0, 4.25, 0.0], [-2.004, 8.501, 0.0], [-6.011, 8.501, 0.0], [-2.004, 2.834, 0.0], [-2.004, 7.084, 2.004], [-6.011, 7.084, 2.004], [-2.004, 1.417, 2.004], [-4.007, 5.667, 2.004], [-8.014, 5.667, 2.004], [0.0, 5.667, 2.004], [-4.007, 4.25, 4.007], [-4.007, 9.918, 4.007], [0.0, 4.25, 4.007], [-2.004, 8.501, 4.007], [-6.011, 8.501, 4.007], [-2.004, 2.834, 4.007], [-2.004, 7.084, 6.011], [-6.011, 7.084, 6.011], [-2.004, 1.417, 6.011], [-4.007, 5.667, 6.011], [-8.014, 5.667, 6.011], [0.0, 5.667, 6.011], [-3.992, 9.898, 7.988], [-4.014, 4.236, 7.997], [-0.006, 4.229, 8.001], [-2.012, 2.82, 8.018], [-6.006, 8.491, 8.03], [-1.997, 8.475, 8.035], [-3.966, 11.367, 9.911], [-4.012, 5.684, 9.952], [-0.024, 5.662, 9.962], [2.004, 7.026, 10.009], [-2.017, 7.07, 10.085], [-5.989, 7.117, 10.096], [-4.025, 4.174, 11.87], [-3.953, 9.965, 11.91], [-0.02, 4.222, 11.942], [-2.019, 2.796, 11.973], [-5.97, 8.539, 12.134], [-2.002, 8.407, 12.166], [-7.8, 5.729, 14.034], [-0.783, 4.854, 14.327], [-3.332, 4.296, 14.356], [-2.626, 6.836, 14.421], [-5.257, 6.214, 14.579], [-1.563, 2.041, 14.532], [-0.085, 7.362, 14.577], [-4.521, 8.733, 14.586], [0.986, 2.509, 14.594], [-1.908, 9.35, 14.772], [1.788, 5.188, 14.849], [-0.476, 3.195, 16.678], [-2.305, 5.214, 16.741], [-3.462, 9.915, 16.78], [-4.09, 7.231, 16.912], [0.246, 5.745, 16.928], [-3.008, 2.664, 16.903], [-4.863, 4.677, 17.008], [-6.643, 6.754, 16.996], [2.813, 6.301, 17.065], [2.061, 3.645, 17.033], [-1.571, 7.756, 17.008], [-4.476, 8.843, 19.183], [-5.202, 6.266, 19.305], [-1.923, 9.356, 19.294], [1.712, 5.265, 19.362], [0.955, 2.688, 19.236], [-7.753, 5.759, 19.224], [-0.1, 7.308, 19.203], [-0.844, 4.733, 19.168], [-1.57, 2.181, 19.268], [-2.652, 6.78, 19.274], [-3.381, 4.238, 19.229], [-3.388, 9.843, 21.467], [-4.113, 7.258, 21.535], [-4.849, 4.704, 21.687], [2.799, 6.246, 21.638], [2.071, 3.656, 21.556], [-6.654, 6.741, 21.531], [-3.032, 2.648, 21.483], [0.243, 5.729, 21.54], [-0.487, 3.165, 21.513], [-1.575, 7.799, 21.565], [-2.296, 5.2, 21.573]]}, "structure_relaxed_in_r2scan": {"lattice_angstrom": [[4.007, 5.667, 0.0], [-8.015, 5.667, 0.0], [-5.551, 0.419, 40.845]], "species": ["Zn", "Zn", "Zn", "Zn", "Zn", "Zn", "Zn", "Zn", "Zn", "Zn", "Zn", "Zn", "Zn", "Zn", "Zn", "Zn", "Zn", "Zn", "Zn", "Zn", "Zn", "Zn", "Zn", "Zn", "Zn", "Se", "Se", "Se", "Se", "Se", "Se", "Zn", "Zn", "Zn", "Zn", "Zn", "Zn", "Se", "Se", "Se", "Se", "Se", "Se", "Zn", "Zn", "Zn", "Se", "Se", "Se", "Zn", "Zn", "Zn", "Se", "Se", "Se", "Zn", "Zn", "Zn", "Se", "Se", "Se", "Zn", "Zn", "Zn", "Se", "Se", "Se", "Zn", "Zn", "Zn", "Se", "Se", "Se", "Zn", "Zn", "Zn", "Se", "Se", "Se", "Zn", "Zn", "Zn", "Se", "Se", "Se", "Zn", "Zn", "Zn", "Zn", "Zn", "Zn", "Se", "Se", "Se", "Se", "Se", "Se", "Zn", "Zn", "Zn", "Zn", "Zn", "Zn", "Zn", "Zn", "Zn", "Zn", "Zn", "Zn", "Zn", "Zn", "Zn", "Zn", "Zn", "Zn", "Zn", "Zn", "Zn", "Zn", "Zn", "Zn", "Zn", "Zn", "Zn", "Zn", "Zn", "Zn", "Zn", "Zn", "Zn", "Zn", "Zn", "Zn", "Zn", "Zn", "Zn", "Zn", "Zn", "Zn", "Zn", "Zn", "Zn", "Zn", "Zn"], "cartesian_positions_angstrom": [[-6.569, 6.911, -17.067], [-1.49, 7.896, -17.045], [-2.933, 2.78, -16.972], [-2.204, 5.36, -17.034], [2.887, 6.401, -16.956], [-4.036, 7.369, -17.012], [2.17, 3.836, -16.955], [-4.734, 4.81, -16.916], [-0.359, 3.324, -16.867], [-3.321, 9.974, -16.925], [0.339, 5.897, -16.914], [-1.844, 3.811, -14.758], [-6.189, 5.348, -14.776], [-2.936, 8.296, -14.633], [-0.422, 8.863, -14.68], [-5.465, 7.872, -14.607], [0.025, 1.707, -14.622], [-1.124, 6.338, -14.534], [0.763, 4.33, -14.435], [1.471, 6.882, -14.375], [3.318, 4.817, -14.388], [-3.665, 5.741, -14.187], [-2.004, 2.749, -12.177], [-1.912, 8.598, -12.132], [-5.993, 8.576, -11.765], [-4.001, 9.916, -11.914], [-0.0, 4.188, -11.913], [-3.918, 4.342, -11.921], [-1.964, 7.132, -10.095], [2.0, 7.082, -10.069], [-5.996, 7.008, -9.948], [-4.039, 11.332, -9.947], [0.004, 5.684, -9.986], [-3.934, 5.693, -9.918], [-1.987, 8.49, -8.041], [-1.99, 2.81, -8.04], [-6.017, 8.505, -8.001], [-4.003, 9.895, -7.981], [-0.002, 4.249, -8.001], [-3.984, 4.232, -7.976], [-2.004, 7.084, -6.011], [-6.011, 7.084, -6.011], [-2.004, 1.417, -6.011], [-4.007, 5.667, -6.011], [-8.014, 5.667, -6.011], [0.0, 5.667, -6.011], [-4.007, 4.25, -4.007], [-4.007, 9.918, -4.007], [0.0, 4.25, -4.007], [-2.004, 8.501, -4.007], [-6.011, 8.501, -4.007], [-2.004, 2.834, -4.007], [-2.004, 7.084, -2.004], [-6.011, 7.084, -2.004], [-2.004, 1.417, -2.004], [-4.007, 5.667, -2.004], [-8.014, 5.667, -2.004], [0.0, 5.667, -2.004], [-4.007, 4.25, 0.0], [-4.007, 9.918, 0.0], [0.0, 4.25, 0.0], [-2.004, 8.501, 0.0], [-6.011, 8.501, 0.0], [-2.004, 2.834, 0.0], [-2.004, 7.084, 2.004], [-6.011, 7.084, 2.004], [-2.004, 1.417, 2.004], [-4.007, 5.667, 2.004], [-8.014, 5.667, 2.004], [0.0, 5.667, 2.004], [-4.007, 4.25, 4.007], [-4.007, 9.918, 4.007], [0.0, 4.25, 4.007], [-2.004, 8.501, 4.007], [-6.011, 8.501, 4.007], [-2.004, 2.834, 4.007], [-2.004, 7.084, 6.011], [-6.011, 7.084, 6.011], [-2.004, 1.417, 6.011], [-4.007, 5.667, 6.011], [-8.014, 5.667, 6.011], [0.0, 5.667, 6.011], [-3.995, 9.898, 7.974], [-4.018, 4.24, 7.989], [-0.006, 4.227, 7.982], [-2.015, 2.829, 8.018], [-6.007, 8.491, 8.039], [-2.001, 8.477, 8.04], [-3.964, 11.363, 9.912], [-4.021, 5.678, 9.965], [-0.04, 5.658, 9.956], [2.0, 7.012, 9.973], [-2.027, 7.07, 10.062], [-5.993, 7.124, 10.088], [-4.027, 4.144, 11.849], [-3.961, 9.981, 11.9], [-0.049, 4.244, 11.924], [-2.014, 2.798, 11.916], [-5.988, 8.591, 12.121], [-2.03, 8.42, 12.153], [-7.786, 5.682, 14.114], [-0.83, 4.807, 14.374], [-3.406, 4.336, 14.353], [-2.655, 6.836, 14.399], [-5.252, 6.246, 14.567], [-1.563, 2.072, 14.52], [-0.089, 7.349, 14.605], [-4.537, 8.796, 14.668], [0.971, 2.511, 14.581], [-1.933, 9.368, 14.766], [1.728, 5.182, 14.78], [-0.451, 3.176, 16.781], [-2.287, 5.222, 16.905], [-3.394, 9.867, 16.909], [-4.092, 7.254, 16.924], [0.25, 5.748, 16.921], [-3.002, 2.684, 16.933], [-4.821, 4.69, 16.996], [-6.654, 6.744, 16.993], [2.826, 6.254, 17.002], [2.088, 3.64, 17.049], [-1.556, 7.78, 16.996], [-4.476, 8.852, 19.288], [-5.201, 6.282, 19.282], [-1.932, 9.374, 19.305], [1.693, 5.24, 19.332], [0.961, 2.669, 19.26], [-7.76, 5.768, 19.246], [-0.092, 7.304, 19.242], [-0.851, 4.734, 19.253], [-1.565, 2.154, 19.262], [-2.652, 6.791, 19.27], [-3.386, 4.227, 19.263], [-3.367, 9.818, 21.54], [-4.104, 7.262, 21.55], [-4.838, 4.691, 21.605], [2.812, 6.222, 21.564], [2.083, 3.632, 21.564], [-6.647, 6.718, 21.538], [-3.007, 2.665, 21.496], [0.273, 5.735, 21.528], [-0.463, 3.159, 21.539], [-1.566, 7.813, 21.546], [-2.279, 5.229, 21.592]]}}], "notes_on_the_results": {"notes": ["the learned potential has this contact's own cell up to 12% from r²SCAN's, so its choice of cells, and the strain energy that the interface energy rests on, are less sure", "the calculated gap is 0.2 to 0.4 eV narrower than the measured one"]}, "run_times": ["structure search with the learned potential PET-MAD, 3 runs (141 to 202 atoms): 822 to 1,091 s each on 16 vCPUs (AMD EPYC).", "r²SCAN relaxation in our DFT code (202 atoms): 375 s on 60 vCPUs (AMD EPYC).", "r²SCAN single point in our DFT code (202 atoms): 448 s on 60 vCPUs (AMD EPYC).", "r²SCAN relaxation in our DFT code, 2 runs (141 to 144 atoms): 139 to 159 s each on 16 vCPUs (AMD EPYC).", "r²SCAN single point in our DFT code, 2 runs (141 to 144 atoms): 126 to 157 s each on 60 vCPUs (AMD EPYC)."]}